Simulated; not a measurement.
{"subject": "4H-SiC with Te on 6.25% of the C sites (3.0×10²¹ cm⁻³)", "series": ["Dopants on 6.25% of the C sites of 4H-SiC (3.0×10²¹ cm⁻³)", "Te on C in 4H-SiC"], "host": {"name": "4H-SiC", "space_group": "P6_3mc", "conventional_vectors_ang": {"a": [1.539, -2.665, 0.0], "b": [-3.078, 0.0, 0.0], "c": [0.0, 0.0, -10.077]}, "about": "Its lattice was relaxed beforehand in our DFT code, with r²SCAN.", "conduction_edge_at": "M", "valence_edge_at": "Γ"}, "cell": {"about": "One neutral dopant in a periodic cell with the undoped lattice, so the dopants form an ordered array, all of them substitutional, with no pairs, clusters or compensating defects. It doesn't show whether so much can be dissolved, or how much of it would be active in a real sample. In particular, one neutral dopant can't form a negative DX centre by taking another's electron.", "formula": "Si16C15Te", "nearest_dopants_apart_ang": 6.2, "vectors_ang": [[6.156, 0.0, 0.0], [-3.078, 5.331, 0.0], [0.0, 0.0, 10.077]]}, "structure": {"method": "r²SCAN in VASP 6.6.1 (our patched build), on a k-mesh of 4×4×4, shifted off Γ, with our own optimiser. PBEsol first relaxed 12 starts with no symmetry in a cell of 72 atoms: the dopant on each of the 2 distinct sites, and on the best one or two, with its neighbours moved out or in, with a bond broken in either of two ways, and shaken. r²SCAN then relaxed the lowest few there, each with the symmetry that it nearly had, and the best once more with no symmetry and a bond stretched. The lowest, and up to three others that might be lower at this concentration, were then relaxed in this cell. A form with less symmetry is taken only if it's lower by about 0.03 eV. In r²SCAN, a dopant whose valence differs from the replaced atom's began with a moment, and unless one is given lost it, or was lower without it. A hybrid's own relaxation, which wasn't run, might trap a carrier that this leaves free.", "known_error": "The search can miss a lower form for a dopant with two or more spare electrons. ", "site": "C 2b, beside 4 Si (hexagonal)", "point_group": "3m", "keeps_the_site's_symmetry": true, "dopant's_move_ang": 0.07, "bonds_ang": ["Si 2.330", "Si 2.351", "Si 2.351", "Si 2.351"], "the_replaced_atom's_bonds_ang": ["Si 1.883", "Si 1.883", "Si 1.883", "Si 1.895"], "atoms_near_the_dopant_ang": ["Te 0.000 0.000 0.000", "Si 0.000 0.000 -2.330", "Si 1.925 1.111 0.767", "Si -1.925 1.111 0.767", "Si 0.000 -2.222 0.767"], "other_forms": [{"energy_over_it_eV": 0.21, "site": "C 2a, beside 4 Si (quasi-cubic)", "point_group": "3m", "keeps_the_site's_symmetry": true, "dopant's_move_ang": 0.03, "bonds_ang": ["Si 2.333", "Si 2.360", "Si 2.360", "Si 2.360"]}], "notes": ["The dopant's neighbours lie only 2.31 Å from the next dopant's, so this structure and its levels may be peculiar to this array.", "Another site or form lies close, and the other methods might prefer it."]}, "lattice_strain": {"method": "r²SCAN in VASP 6.6.1 (our patched build): the doped cell's stress, less the undoped cell's and corrected for the plane waves' cutoff and the forces left on its atoms, over the host's stiffness. This is the strain that would free the cell, to first order, averaged over the dopant's orientations. It includes the free carriers' own effect. The bands below are at the undoped lattice, and the gap's further change is the undoped host's under this strain, in r²SCAN.", "known_error": "Against measured lattices, for 17 dopants in Si, Ge, diamond, GaAs, GaSb and two oxides, the median error in the strain over the dopants' density was 0.25 Å³, or 9%, with every sign right, which passed our check. In those oxides, Nb's in SrTiO₃ was 1% too large, and Sn's in In₂O₃ 37% too small. It has no layered host.", "mean_linear_strain_percent": 2.282, "by_axis_percent": {"across c": 2.204, "along c": 2.438}, "linear_strain_over_the_dopants'_density_ang3": 7.55, "gap's_further_change_eV": -0.047}, "bands": {"method": "Each method is a self-consistent run in VASP 6.6.1 (our patched build) on the structure above, with a Gaussian smearing of 0.08 eV and no spin–orbit coupling. Our own script unfolds its orbitals by projecting them on the host's Bloch states. A doped cell's band edge is where most of the weight of the host's edge state has gone, so the dopant's own states may lie in the gap beyond it. Where the dopant splits degenerate states, an edge or valley is the mean of those that fold onto one k-point of the cell. Changes are from the same cell with no dopant, and an edge's own shift is against the mean potential at the cores of the host's atoms beyond the dopant's neighbours. A share on an atom is that of the weight within all the atoms' spheres. Carriers count as free where over half of their orbital (or 35%, if that gives a whole number of them) lies on the host's few states nearest the edge, or nearly all on its nearest dozen, and the edge itself holds some. Two filled orbitals that share one such state evenly count as one. The plane waves reach 430 eV, with the PAW files C_GW, Si_GW and Te_GW. Levels are from the doped cell's valence edge, and their ranges are over the k-points that were run. The dopant's own are the states with over a quarter of their weight on it, within the energies that were looked at. For these levels, an edge that isn't well defined is taken as the undoped cell's, aligned by the potential at the cores, or, in a cell with no free carriers or partly filled band, as its lowest empty level, if that is higher.", "known_error": "Which of a dopant's carriers are bound, and its own levels, weren't checked against measurements, and one dopant in a cell can't be a mixture of charge states. Mo on 6.25% of In₂O₃'s In sites has no free electrons here in HSE06, though measured Mo-doped films have 2 to 5×10²⁰ cm⁻³. In our tests on F in ZnO and Al in Si, a cutoff of 620 eV with finer grids moved the meta-GGAs' change of gap, Fermi level and mass by at most 1%. For Al in 54 atoms of Si, a finer k-mesh moved HSE06's by 3%, 1% and under 1%. The array's shape matters. For 147 dopants in two shapes of cell, scaled to one concentration, r²SCAN's change of gap differed by a median of 0.012 eV (28% of it), and for one in ten by over 0.04 eV, or more than its own size.", "HSE06, a screened hybrid": {"k_mesh": "3×3×3, through Γ", "spin": "It was run without spin.", "outcome": "It gives no free carriers.", "undoped_gap_eV": 3.137, "conduction_edge": {"note": "It isn't well defined, since the dopant spreads its weight over levels that lie well apart.", "split_between": [{"shift_eV": -0.488, "weight_percent": 16}, {"shift_eV": -0.099, "weight_percent": 36}, {"shift_eV": 0.248, "weight_percent": 28}]}, "valence_edge": {"note": "It isn't well defined, since the dopant spreads its weight over levels that lie well apart.", "split_between": [{"shift_eV": -0.456, "weight_percent": 58}, {"shift_eV": 1.156, "weight_percent": 34}]}, "gap_between_the_cell's_filled_and_empty_bands_at_the_k_points_run_eV": 0.894, "impurity_bands_in_the_gap": [{"range_at_its_few_k_points_eV": [-0.7, 1.16], "on_the_dopant_percent": 41, "on_its_neighbours_percent": 14, "can_hold_electrons": 2}, {"range_at_its_few_k_points_eV": [0.89, 1.75], "on_the_dopant_percent": 18, "on_its_neighbours_percent": 32, "can_hold_electrons": 2}], "dopant's_own_levels": [{"shell": "p", "range_at_its_few_k_points_eV": [0.62, 0.68], "on_the_dopant_percent": 43}], "energies_looked_at_eV": [0.4, 6.6], "notes": ["Its k-mesh is too coarse to give a wide band's mean level or filling, and may part one such band into several entries."]}, "r²SCAN, a meta-GGA": {"k_mesh": "6×6×6, shifted off Γ", "spin": "It was run without spin.", "outcome": "It gives no free carriers.", "undoped_gap_eV": 2.605, "conduction_edge": {"note": "It isn't well defined, since the dopant spreads its weight over levels that lie well apart.", "split_between": [{"shift_eV": -2.842, "weight_percent": 7}, {"shift_eV": -0.474, "weight_percent": 15}, {"shift_eV": -0.069, "weight_percent": 37}, {"shift_eV": 0.267, "weight_percent": 26}]}, "valence_edge": {"note": "It isn't well defined, since the dopant spreads its weight over levels that lie well apart.", "split_between": [{"shift_eV": -0.433, "weight_percent": 57}, {"shift_eV": 1.086, "weight_percent": 34}]}, "gap_between_the_cell's_filled_and_empty_bands_at_the_k_points_run_eV": 0.505, "impurity_bands_in_the_gap": [{"mean_eV": 0.3, "range_eV": [-0.69, 1.09], "filled_percent": 100, "on_the_dopant_percent": 37, "on_its_neighbours_percent": 18, "can_hold_electrons": 2}, {"mean_eV": 1.17, "range_eV": [0.83, 1.63], "filled_percent": 100, "on_the_dopant_percent": 20, "on_its_neighbours_percent": 29, "can_hold_electrons": 2}], "dopant's_own_levels": [{"shell": "p", "lies": "in the gap", "mean_eV": 0.59, "range_eV": [0.26, 1.08], "filled_percent": 100, "on_the_dopant_percent": 39}], "energies_looked_at_eV": [0.4, 6.0]}, "TASK, a meta-GGA made for band gaps": {"k_mesh": "6×6×6, shifted off Γ", "spin": "It was run without spin.", "outcome": "It gives no free carriers.", "undoped_gap_eV": 2.955, "conduction_edge": {"note": "It isn't well defined, since the dopant spreads its weight over levels that lie well apart.", "split_between": [{"shift_eV": -0.483, "weight_percent": 15}, {"shift_eV": -0.032, "weight_percent": 41}, {"shift_eV": 0.352, "weight_percent": 22}]}, "valence_edge": {"note": "It isn't well defined, since the dopant spreads its weight over levels that lie well apart.", "split_between": [{"shift_eV": -0.439, "weight_percent": 57}, {"shift_eV": 1.133, "weight_percent": 35}]}, "gap_between_the_cell's_filled_and_empty_bands_at_the_k_points_run_eV": 0.754, "impurity_bands_in_the_gap": [{"mean_eV": 0.31, "range_eV": [-0.7, 1.13], "filled_percent": 100, "on_the_dopant_percent": 37, "on_its_neighbours_percent": 17, "can_hold_electrons": 2}, {"mean_eV": 1.24, "range_eV": [0.87, 1.72], "filled_percent": 100, "on_the_dopant_percent": 20, "on_its_neighbours_percent": 29, "can_hold_electrons": 2}], "energies_looked_at_eV": [0.4, 6.5]}, "LAK, a meta-GGA made for gaps and bonding": {"k_mesh": "6×6×6, shifted off Γ", "spin": "It was run without spin.", "outcome": "It gives no free carriers.", "undoped_gap_eV": 3.008, "conduction_edge": {"note": "It isn't well defined, since the dopant spreads its weight over levels that lie well apart.", "split_between": [{"shift_eV": -0.554, "weight_percent": 15}, {"shift_eV": -0.094, "weight_percent": 36}, {"shift_eV": 0.277, "weight_percent": 28}]}, "valence_edge": {"note": "It isn't well defined, since the dopant spreads its weight over levels that lie well apart.", "split_between": [{"shift_eV": -0.432, "weight_percent": 58}, {"shift_eV": 1.164, "weight_percent": 34}]}, "gap_between_the_cell's_filled_and_empty_bands_at_the_k_points_run_eV": 0.736, "impurity_bands_in_the_gap": [{"mean_eV": 0.37, "range_eV": [-0.59, 1.16], "filled_percent": 100, "on_the_dopant_percent": 38, "on_its_neighbours_percent": 18, "can_hold_electrons": 2}, {"mean_eV": 1.26, "range_eV": [0.91, 1.72], "filled_percent": 100, "on_the_dopant_percent": 20, "on_its_neighbours_percent": 29, "can_hold_electrons": 2}], "dopant's_own_levels": [{"shell": "p", "lies": "in the gap", "mean_eV": 0.67, "range_eV": [0.33, 1.16], "filled_percent": 100, "on_the_dopant_percent": 39}], "energies_looked_at_eV": [0.4, 6.3]}, "agreement": "The methods agree on the number of free carriers."}, "run_times": ["PBEsol relaxation of a doped cell in VASP, 12 runs (72 atoms): 146 to 602 s each on 8 vCPUs (AMD EPYC, Intel Xeon).", "r²SCAN relaxation of a doped cell in VASP, 5 runs (72 atoms): 354 to 2,139 s each on 32 vCPUs (AMD EPYC).", "r²SCAN relaxation of a doped cell in VASP, 3 runs (32 atoms): 360 to 516 s each on 16 vCPUs (AMD EPYC).", "r²SCAN bands of the doped cell in VASP (32 atoms): 257 s on 16 vCPUs (AMD EPYC).", "r²SCAN stress of the doped cell in VASP (32 atoms): 551 s on 8 vCPUs (AMD EPYC).", "r²SCAN stress of the undoped cell in VASP (32 atoms): 356 s on 8 vCPUs (AMD EPYC).", "r²SCAN bands of the undoped cell in VASP (32 atoms): 195 s on 16 vCPUs (AMD EPYC).", "TASK bands of the doped cell in VASP (32 atoms): 210 s on 16 vCPUs (AMD EPYC).", "TASK bands of the undoped cell in VASP (32 atoms): 207 s on 16 vCPUs (AMD EPYC).", "LAK bands of the doped cell in VASP (32 atoms): 473 s on 16 vCPUs (AMD EPYC).", "LAK bands of the undoped cell in VASP (32 atoms): 239 s on 16 vCPUs (AMD EPYC).", "HSE06 bands of the doped cell in VASP (32 atoms): 785 s on 32 vCPUs (AMD EPYC).", "HSE06 bands of the undoped cell in VASP (32 atoms): 887 s on 32 vCPUs (AMD EPYC)."]}